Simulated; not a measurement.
{"material": "amorphous Hf₄₄Zr₃₈Y₁₈ oxide", "nominal_atomic_percent": {"Hf": 15.12, "O": 65.64, "Y": 6.19, "Zr": 13.06}, "how_its_cells_were_made": "The learned potential PET-MAD-S 1.6 cooled 6 melts of about 99 atoms (starting temperature 4000 to 4500 K) at 95 to 290 K/ps, with its pressure corrected to DFT's, to 45% of their starting temperature, and then to 300 K in a few ps. VASP, in r²SCAN+rVV10 without spin, then relaxed each glass's atoms and volume at 0 K. Springs kept the hot anions from pairing. So fast a quench leaves more disorder than a real glass has, and the composition may really crystallise or unmix.", "cell": "Number 1 of 6. One cell's values scatter about the glass's.", "atoms_in_the_cell": {"Hf": 15, "O": 65, "Y": 6, "Zr": 13}, "structure": {"method": "A learned potential's quench, last relaxed in r²SCAN+rVV10 by our DFT code.", "cubic_cell_side_angstrom": 10.847, "positions_angstrom": {"Hf": [[3.65, 3.96, 6.72], [5.4, 8.07, 0.56], [6.27, 2.35, 7.83], [3.24, 6.02, 0.78], [1.83, 9.19, 6.28], [0.72, 4.34, 9.88], [0.86, 10.7, 3.61], [6.68, 9.89, 3.8], [10.16, 5.13, 2.28], [8.62, 6.43, 0.03], [9.07, 1.25, 2.14], [10.01, 7.38, 7.98], [7.04, 2.6, 4.7], [3.53, 3.0, 10.33], [4.83, 7.66, 6.15]], "O": [[10.5, 6.43, 3.83], [7.07, 4.32, 7.65], [0.99, 7.68, 7.2], [4.08, 4.24, 1.19], [5.42, 9.21, 2.25], [3.35, 8.12, 0.99], [5.33, 2.46, 0.21], [10.03, 8.2, 10.01], [2.01, 7.93, 9.8], [7.02, 7.47, 10.36], [6.14, 3.81, 3.27], [0.45, 6.01, 8.91], [2.88, 7.68, 5.22], [9.17, 9.31, 7.78], [5.42, 2.86, 5.96], [9.99, 10.21, 2.52], [7.66, 2.44, 1.1], [3.48, 8.51, 7.59], [7.44, 0.07, 2.14], [8.6, 3.88, 5.13], [7.94, 8.38, 3.64], [8.54, 6.15, 8.75], [9.9, 4.61, 0.22], [5.04, 9.34, 5.02], [0.74, 4.2, 3.55], [2.09, 5.18, 6.93], [0.23, 1.02, 5.34], [7.96, 10.25, 10.08], [9.84, 7.31, 1.48], [8.72, 1.31, 4.23], [4.53, 5.87, 7.39], [5.93, 0.96, 4.21], [7.17, 4.66, 10.3], [0.3, 1.58, 2.72], [9.34, 3.32, 2.69], [1.76, 2.85, 8.82], [3.05, 1.03, 10.48], [9.96, 1.37, 0.15], [0.0, 3.42, 6.35], [3.49, 4.51, 4.8], [5.23, 9.68, 10.09], [2.72, 5.01, 9.82], [1.13, 8.65, 2.66], [4.6, 6.65, 9.96], [2.34, 0.08, 2.2], [0.87, 10.18, 10.63], [7.55, 10.03, 5.8], [7.86, 1.78, 6.62], [5.41, 6.24, 1.64], [1.63, 3.1, 0.53], [5.4, 0.49, 7.59], [10.17, 0.76, 7.99], [6.34, 7.71, 7.56], [9.94, 3.51, 8.76], [2.77, 2.18, 6.29], [10.8, 9.33, 5.11], [1.94, 10.71, 7.61], [5.62, 6.57, 4.73], [9.69, 6.21, 6.41], [4.55, 3.28, 8.53], [2.57, 10.33, 4.75], [3.06, 6.35, 2.92], [8.08, 5.47, 1.74], [1.17, 6.02, 0.92], [7.36, 1.76, 9.37]], "Y": [[6.82, 9.7, 8.22], [4.33, 0.69, 5.65], [3.05, 9.89, 9.43], [6.32, 0.56, 0.35], [1.59, 5.82, 4.8], [3.36, 8.73, 3.16]], "Zr": [[10.41, 2.85, 4.42], [9.84, 8.26, 3.44], [6.28, 4.1, 1.22], [4.75, 5.38, 3.53], [9.18, 0.17, 6.17], [8.66, 2.98, 10.22], [1.01, 1.84, 7.3], [9.83, 10.3, 9.59], [9.09, 4.48, 7.02], [2.55, 6.62, 8.37], [0.8, 8.09, 0.63], [1.34, 1.12, 0.83], [6.26, 6.01, 8.72]]}}, "density": {"method": "The volume that VASP's r²SCAN+rVV10 gave after the learned potential's quench.", "known_error": "It was 4% from the measured density (root mean square) in 45 oxide glasses and dense films.", "g_per_cm3": 7.07}, "thermal_conductivity": {"method": "Calculated by the harmonic theory of Allen and Feldman, in r²SCAN+rVV10 without spin, by our plane-wave PAW DFT code. That relaxed the cell's atoms again at its volume, to 0.003 eV/Å, and found its force constants by perturbation theory, at 500 eV and Γ. They were interpolated to 4×4×4 wavevectors, with the long-ranged forces of the Born charges. A mode's diffusivity sums its couplings to the others by the heat flux, and we gave that sum's delta function a Gaussian's standard deviation of 1.1 meV, which is four spacings of the lower half of the modes. The modes have Bose–Einstein statistics, and the structure is frozen at every temperature. Anharmonicity, the long free paths of sound waves, any electrons' heat and a film's interfaces are left out.", "known_error": "It usually reads low, and it failed its check on films. For about 55 bulk oxide glasses at room temperature, it gave a median 0.8 of the measured value, and 0.65 to 1.1 for eight in ten. About a quarter of those were measured as diffusivities, which we multiplied by our own heat capacities. For 19 oxide and nitride films the median was 0.8 too, but that range was 0.5 to 1.6, and it predicted the changes between one laboratory's films no better than assuming none. In–Zn and In–Ga–Zn oxides read 0.45 to 0.75, and no oxide of Hf or Zr could be checked. Other temperatures are nearly unchecked, and the cold values can be much lower still, as Si₃N₄'s was at 100 K.", "at_300_k_w_per_m_k": 0.867, "along_x_y_and_z_at_300_k_w_per_m_k": [0.835, 0.875, 0.89], "by_temperature_w_per_m_k": {"100 K": 0.422, "150 K": 0.592, "200 K": 0.717, "250 K": 0.805, "300 K": 0.867, "400 K": 0.942, "500 K": 0.983, "600 K": 1.01}}, "dielectric_response": {"method": "Perturbation theory in r²SCAN+rVV10 by our DFT code, on a shifted 2×2×2 mesh, with the ions' part from the harmonic modes at Γ. One soft mode can dominate that part in a cell.", "known_error": "These weren't themselves checked against measurements. In 356 oxide cells both constants were a median 2% above those of a method in VASP, whose static constant erred by about 25% against measured oxides. That one was 1.6 to 1.8 times too high for five of nine films with much La or Zr, and only 0.4 to 0.6 of the four highest measured constants, those of Nb₂O₅, SrTa₂O₆, LaLuO₃ and a bismuth borate.", "electronic_dielectric_constant": 4.34, "static_dielectric_constant": 21.8, "mean_born_charges_e": {"Hf": 4.99, "O": -2.51, "Y": 3.94, "Zr": 4.95}}, "notes_on_the_results": {"remarks": ["3 of the 6 melts showed Bragg peaks at first, and ended amorphous only when cooled again, faster."]}, "run_times": ["r²SCAN+rVV10 relaxation, perturbation theory with a field and Allen–Feldman sums in our DFT code (99 atoms): 714 s on 16 vCPUs (AMD EPYC)."]}